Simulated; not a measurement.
{"formula": "CaLuAl3O7", "space_group": "P2_1", "property": "electric field gradients and quadrupole couplings", "method": {"name": "r²SCAN", "program": "dft", "known_error": "In our tests on 74 crystals, 83 quadrupole couplings of various elements lay typically 10% from the measured ones, and within 25% four times in five, though small ones can be far off."}, "notes": ["The gradients are for atoms at rest. Vzz is the tensor's principal value of largest size. A coupling is the size of eQVzz/h, for the isotope's tabulated quadrupole moment Q (Stone, IAEA, INDC(NDS)-0833, 2021). A site's number counts its element's sites in the structure's order.", "Spin–orbit coupling is left out, which can move the gradients at and beside Lu. In our tests it moved some heavy elements' by next to nothing, and Bi's in Bi₂Se₃ by over half.", "The remaining notes are on the crystal's structure and ground state.", "The gap in r²SCAN is typically 20 to 30% too narrow, by our tests."], "caution": "Some of these results are doubtful; see the notes after them.", "structure": {"cell": {"a": 5.01, "b": 7.655, "c": 7.655, "beta": 91.04}, "sites": [["Ca", "2a", 0.0226, 0, 0.086], ["Lu", "2a", 0.0082, 0.3269, 0.4024], ["Al", "2a", 0.4534, 0.5156, 0.5985], ["Al", "2a", 0.461, 0.8052, 0.8865], ["Al", "2a", 0.4963, 0.1615, 0.742], ["O", "2a", 0.1957, 0.3003, 0.1316], ["O", "2a", 0.2017, 0.0132, 0.4082], ["O", "2a", 0.2754, 0.5747, 0.4058], ["O", "2a", 0.2901, 0.9954, 0.8191], ["O", "2a", 0.298, 0.3133, 0.6291], ["O", "2a", 0.3035, 0.6548, 0.7473], ["O", "2a", 0.3287, 0.7663, 0.091]], "relaxed_in": "r²SCAN", "starting_structure": "a guess, made by putting other elements into another crystal's structure, and relaxing or resizing it with learned potentials"}, "values": {"sites": {"Ca": {"Vzz_1e21_V_per_m2": -4.29, "asymmetry": 0.19, "isotope": "43Ca", "quadrupole_coupling_size_MHz": 4.23, "highest_NQR_line_MHz": 0.902}, "Lu": {"Vzz_1e21_V_per_m2": -24.2, "asymmetry": 0.13, "isotope": "175Lu", "quadrupole_coupling_size_MHz": 2045, "highest_NQR_line_MHz": 437}, "Al1": {"Vzz_1e21_V_per_m2": -2.3, "asymmetry": 0.41, "Vzz_axis": "along a (towards a neighbouring O)", "isotope": "27Al", "quadrupole_coupling_size_MHz": 8.16, "highest_NQR_line_MHz": 2.37}, "Al2": {"Vzz_1e21_V_per_m2": -1.92, "asymmetry": 0.58, "Vzz_axis": "towards a neighbouring O", "isotope": "27Al", "quadrupole_coupling_size_MHz": 6.8, "highest_NQR_line_MHz": 1.93}, "Al3": {"Vzz_1e21_V_per_m2": -0.49, "asymmetry": 0.67, "Vzz_axis": "at 16° to its shortest bond (to O)", "isotope": "27Al", "quadrupole_coupling_size_MHz": 1.75, "highest_NQR_line_MHz": 0.488}, "O1": {"Vzz_1e21_V_per_m2": 1.35, "asymmetry": 0.42, "isotope": "17O", "quadrupole_coupling_size_MHz": 0.833, "highest_NQR_line_MHz": 0.242}, "O2": {"Vzz_1e21_V_per_m2": -2.13, "asymmetry": 0.4, "isotope": "17O", "quadrupole_coupling_size_MHz": 1.32, "highest_NQR_line_MHz": 0.385}, "O3": {"Vzz_1e21_V_per_m2": 0.94, "asymmetry": 0.88, "isotope": "17O", "quadrupole_coupling_size_MHz": 0.582, "highest_NQR_line_MHz": 0.157}, "O4": {"Vzz_1e21_V_per_m2": -1.04, "asymmetry": 0.51, "isotope": "17O", "quadrupole_coupling_size_MHz": 0.646, "highest_NQR_line_MHz": 0.185}, "O5": {"Vzz_1e21_V_per_m2": -1.45, "asymmetry": 0.82, "isotope": "17O", "quadrupole_coupling_size_MHz": 0.899, "highest_NQR_line_MHz": 0.245}, "O6": {"Vzz_1e21_V_per_m2": -0.7, "asymmetry": 0.88, "isotope": "17O", "quadrupole_coupling_size_MHz": 0.431, "highest_NQR_line_MHz": 0.116}, "O7": {"Vzz_1e21_V_per_m2": 1.12, "asymmetry": 0.56, "isotope": "17O", "quadrupole_coupling_size_MHz": 0.695, "highest_NQR_line_MHz": 0.198}}}, "ground_state": {"method": "r²SCAN", "program": "dft", "energy_above_hull_meV_per_atom": 48, "magnetic_order": "none"}, "notes_on_the_results": {"notes": ["By Löwdin's projections, Al1's p orbital along the axis of Vzz holds 0.45 electrons, and the two across it 0.41 each on average; Al2's p orbital along the axis of Vzz holds 0.44 electrons, and the two across it 0.41 each on average; Al3's p orbital along the axis of Vzz holds 0.41 electrons, and the two across it 0.41 each on average. These counts move charge from anions to cations, so they compare only between sites with like neighbours, and to about 0.03 electron. In our tests an imbalance of under 0.2 electron followed the gradient poorly.", "Where the asymmetry is near 1, Vzz's sign and axis say little."]}, "run_times": {"this_property": ["r²SCAN single point with electric field gradients (24 atoms, 128 k-points): 9 s on 16 vCPUs (AMD EPYC).", "r²SCAN single point (24 atoms, 128 k-points): 75 s on 16 vCPUs (Intel Xeon).", "Together these used 22 vCPU-minutes."]}}